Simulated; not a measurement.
{"material": "amorphous Zr₅₁Bi₃₀Ti₁₉ oxide", "nominal_atomic_percent": {"Bi": 10.53, "O": 64.91, "Ti": 6.67, "Zr": 17.89}, "how_its_cells_were_made": "The learned potential PET-MAD-S 1.6 cooled 6 melts of about 101 atoms (starting temperature 3600 to 4300 K) at 79 to 94 K/ps, with its pressure corrected to DFT's, to 45% of their starting temperature, and then to 300 K in a few ps. VASP, in r²SCAN+rVV10 without spin, then relaxed each glass's atoms and volume at 0 K. Springs kept the hot anions from pairing. So fast a quench leaves more disorder than a real glass has, and the composition may really crystallise or unmix.", "cell": "Number 5 of 6. One cell's values scatter about the glass's.", "atoms_in_the_cell": {"Bi": 10, "O": 65, "Ti": 7, "Zr": 18}, "structure": {"method": "A learned potential's quench, last relaxed in r²SCAN+rVV10 by our DFT code.", "cubic_cell_side_angstrom": 11.154, "positions_angstrom": {"Bi": [[7.63, 6.22, 3.15], [4.78, 5.76, 5.79], [9.55, 8.97, 5.05], [4.41, 2.51, 10.47], [0.14, 6.78, 6.85], [4.32, 3.16, 3.21], [5.23, 10.33, 8.87], [9.89, 10.83, 1.52], [10.76, 1.25, 4.89], [7.9, 3.47, 5.25]], "O": [[7.21, 8.31, 2.98], [9.69, 6.88, 2.07], [8.2, 6.87, 5.09], [2.58, 0.05, 10.98], [7.19, 5.83, 9.09], [4.71, 1.63, 4.58], [0.27, 1.21, 1.17], [10.32, 10.2, 9.79], [9.53, 8.1, 7.11], [6.82, 4.96, 6.75], [10.36, 2.68, 3.37], [4.87, 5.41, 1.3], [7.49, 10.52, 1.98], [10.47, 4.84, 10.07], [4.66, 3.26, 8.32], [10.8, 4.05, 1.18], [5.42, 6.72, 3.83], [6.72, 2.32, 6.79], [2.45, 8.32, 2.6], [6.32, 3.91, 4.0], [8.51, 3.28, 9.18], [4.81, 8.17, 1.53], [9.86, 10.79, 6.4], [0.44, 7.72, 4.11], [3.46, 9.11, 8.17], [2.69, 5.56, 9.85], [8.42, 1.65, 0.86], [0.31, 9.18, 1.12], [0.26, 6.77, 0.11], [2.03, 2.6, 3.35], [5.7, 11.01, 6.86], [8.49, 1.37, 4.95], [8.27, 11.12, 8.41], [3.37, 6.23, 7.51], [3.04, 10.93, 2.71], [5.63, 10.46, 3.74], [2.93, 6.59, 4.54], [5.2, 2.09, 1.55], [7.46, 9.87, 10.8], [7.56, 9.65, 5.53], [1.53, 9.15, 6.14], [8.1, 4.79, 0.46], [1.06, 7.55, 8.63], [5.86, 7.49, 6.4], [3.89, 9.12, 4.84], [3.23, 3.32, 6.28], [4.82, 7.25, 9.85], [1.12, 0.05, 8.31], [7.35, 7.34, 0.56], [5.19, 10.37, 0.67], [5.87, 4.02, 10.37], [10.37, 10.76, 3.55], [9.54, 5.46, 7.43], [1.99, 3.06, 0.65], [10.13, 2.21, 7.14], [3.73, 0.69, 8.36], [3.03, 0.3, 5.91], [1.52, 3.25, 9.29], [9.5, 7.89, 9.98], [7.25, 8.54, 8.4], [2.46, 8.41, 10.7], [0.87, 4.68, 7.21], [10.56, 1.91, 9.83], [1.96, 5.83, 1.75], [6.03, 1.22, 10.07]], "Ti": [[6.59, 9.02, 1.28], [3.18, 7.36, 9.16], [2.4, 10.37, 7.27], [2.21, 8.23, 4.6], [4.0, 11.0, 4.2], [0.66, 2.75, 2.27], [8.44, 9.39, 9.41]], "Zr": [[0.57, 7.4, 2.12], [6.03, 6.0, 10.88], [0.39, 8.6, 10.22], [3.28, 9.75, 1.07], [5.97, 8.7, 4.66], [9.27, 3.2, 11.15], [1.34, 1.53, 10.56], [10.5, 3.84, 8.26], [6.75, 3.86, 8.49], [9.32, 6.36, 0.13], [3.83, 6.65, 2.44], [7.77, 6.86, 7.27], [6.59, 0.79, 0.87], [2.71, 4.33, 7.95], [4.45, 1.77, 6.72], [1.25, 4.87, 11.09], [10.29, 0.48, 8.27], [7.66, 0.3, 6.47]]}}, "density": {"method": "The volume that VASP's r²SCAN+rVV10 gave after the learned potential's quench.", "known_error": "It was 4% from the measured density (root mean square) in 45 oxide glasses and dense films.", "g_per_cm3": 6.11}, "thermal_conductivity": {"method": "Calculated by the harmonic theory of Allen and Feldman, in r²SCAN+rVV10 without spin, by our plane-wave PAW DFT code. That relaxed the cell's atoms again at its volume, to 0.003 eV/Å, and found its force constants by perturbation theory, at 500 eV and Γ. They were interpolated to 4×4×4 wavevectors, with the long-ranged forces of the Born charges. A mode's diffusivity sums its couplings to the others by the heat flux, and we gave that sum's delta function a Gaussian's standard deviation of 1.1 meV, which is four spacings of the lower half of the modes. The modes have Bose–Einstein statistics, and the structure is frozen at every temperature. Anharmonicity, the long free paths of sound waves, any electrons' heat and a film's interfaces are left out.", "known_error": "It usually reads low, and it failed its check on films. For about 55 bulk oxide glasses at room temperature, it gave a median 0.8 of the measured value, and 0.65 to 1.1 for eight in ten. About a quarter of those were measured as diffusivities, which we multiplied by our own heat capacities. For 19 oxide and nitride films the median was 0.8 too, but that range was 0.5 to 1.6, and it predicted the changes between one laboratory's films no better than assuming none. In–Zn and In–Ga–Zn oxides read 0.45 to 0.75, and no oxide of Hf or Zr could be checked. Other temperatures are nearly unchecked, and the cold values can be much lower still, as Si₃N₄'s was at 100 K.", "cautions": ["Some of these results are doubtful; see the notes after them."], "at_300_k_w_per_m_k": 0.761, "along_x_y_and_z_at_300_k_w_per_m_k": [0.757, 0.797, 0.728], "by_temperature_w_per_m_k": {"100 K": 0.364, "150 K": 0.513, "200 K": 0.624, "250 K": 0.704, "300 K": 0.761, "400 K": 0.831, "500 K": 0.869, "600 K": 0.892}, "notes_on_the_results": {"cautions": ["In this cell, some interpolated modes away from Γ are imaginary, and are left out."]}}, "dielectric_response": {"method": "Perturbation theory in r²SCAN+rVV10 by our DFT code, on a shifted 2×2×2 mesh, with the ions' part from the harmonic modes at Γ. One soft mode can dominate that part in a cell.", "known_error": "These weren't themselves checked against measurements. In 356 oxide cells both constants were a median 2% above those of a method in VASP, whose static constant erred by about 25% against measured oxides. That one was 1.6 to 1.8 times too high for five of nine films with much La or Zr, and only 0.4 to 0.6 of the four highest measured constants, those of Nb₂O₅, SrTa₂O₆, LaLuO₃ and a bismuth borate.", "electronic_dielectric_constant": 4.93, "static_dielectric_constant": 27.9, "mean_born_charges_e": {"Bi": 4.25, "O": -2.62, "Ti": 4.88, "Zr": 5.2}}, "run_times": ["r²SCAN+rVV10 relaxation, perturbation theory with a field and Allen–Feldman sums in our DFT code (100 atoms): 442 s on 16 vCPUs (AMD EPYC)."]}